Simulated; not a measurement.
{"material": "C2/c Ta₆S(10-1) on Fm-3m NiSi₂(110)", "family": "joints between two conductors", "design": {"substrate": "NiSi2", "film": "Ta6S", "fit": 1}, "method": "One abrupt interface between two stoichiometric slabs in vacuum, at 0 K, with the film strained to the substrate. Indices are on the axes of each space group's standard setting. Each crystal was relaxed beforehand in r²SCAN+rVV10 in VASP. The learned potential PET-MAD ranked its faces and endings, and with D3 chose the arrangement, and but for magnetic metals and some other magnets set the film's thinning and inner displacements and each slab's far face, which DFT holds as they are. r²SCAN+rVV10 in our DFT code (PAW, 480 eV, dipole correction) relaxed up to 6 Å on each side of the interface, and the same atoms of each slab alone, for up to three pairs of endings. The values are those of the pair with the highest work of separation less the cost of its two cuts, which is the potential's less what the bare slabs gain in DFT.", "check_against_measurements": {"summary": "The works were compared with published values for 30 pairs. The 6 pairs of solid elements, whose values rest on estimated surface energies, were 0.27 J/m² off (root mean square), but the 24 of a metal on a carbide, nitride or boride, mostly measured as liquid drops and then raised by 28% (the median by which the solid metals' calculated surface energies exceed their liquids' measured surface tensions), were 1.3 J/m² too high on average, and their differences hardly beat predicting none (1.15 against 1.26 J/m²). The work functions of 41 faces, nearly all of elements, were 0.31 eV off, and 0.11 eV too low on average. Works between other compounds, and the distance, are unchecked. About a fifth of the library was added after this comparison: most of its magnets, ordered alloys and semimetals, every crystal of over 24 atoms, and those with Pr, Nd or a noble gas.", "properties": {"work of separation": {"bar": "missed, with an error in a change of 1.18 J/m², against a bar of 0.45 and 1.44 for predicting no change", "least_change_taken_as_resolved": "1.45 J/m²"}, "contact potential": {"bar": "missed, with an error in a change of 0.41 eV, against a bar of 0.30 and 0.82 for predicting no change", "least_change_taken_as_resolved": "0.45 eV"}}}, "warnings": ["Only those faces of Ta₆S that have small cells were tried, so it may have one of lower energy.", "Nothing tests how far the two crystals would react in time, or whether this interface could be grown. Other faces, endings or oxygen contents can give very different values."], "substrate": {"formula": "NiSi2", "space_group": "Fm-3m", "lattice_lengths_A": [5.375, 5.375, 5.375], "face": "(110)", "cells_in_the_ending": 1, "outer_planes_before_relaxing": "NiSi₂, NiSi₂ at 1.9 Å", "on_the_relaxed_bare_face": "each element's outermost atom lies at a depth of 0.0 Å for Si and 0.1 Å for Ni", "bare_work_function_eV": 4.7}, "film": {"formula": "Ta6S", "space_group": "C2/c", "lattice_lengths_A": [14.161, 5.256, 14.791], "face": "(10-1)", "cells_in_the_ending": 1, "outer_planes_before_relaxing": "Ta₂, Ta₂ at 0.3 Å, Ta₂S₂ at 0.8 Å, Ta₂ at 1.2 Å", "on_the_relaxed_bare_face": "each element's outermost atom lies at a depth of 0.0 Å for Ta and 0.3 Å for S", "note": "The lattice lengths are the unstrained crystal's, and the bare levels the strained film's.", "bare_work_function_eV": 3.95}, "fit": "1 cell of Ta₆S(10-1) on 4 of NiSi₂(110), with [010] along [001], in 81.7 Å² and 140 atoms; the film is strained by +2.2% and +2.0% in the plane and −1.7% along its normal", "values": {"work_of_separation_J_per_m2": 3.45, "shortest_distance_across_A": 2.47, "contact_potential_eV": -0.75}, "standard_errors": {}, "definitions": {"work_of_separation_J_per_m2": "The energy to part the interface into two relaxed slabs, with the film still strained.", "shortest_distance_across_A": "The shortest distance between an atom of the substrate and one of the film.", "contact_potential_eV": "The film's work function less the substrate's, on the bare faces that join."}, "search": ["the learned potential PET-MAD, with D3's dispersion, relaxed 32 placings, and has a work of separation of 3.46 J/m² for this one", "NiSi₂ ends, before relaxing and in one cell of its face, in NiSi₂, NiSi₂ at 1.9 Å", "Ta₆S ends, before relaxing and in one cell of its face, in Ta₂, Ta₂ at 0.3 Å, Ta₂S₂ at 0.8 Å, Ta₂ at 1.2 Å"], "other_endings": [], "bonding": "shortest distance across 2.47 Å (Ta–Si, the film's atom first); contacts within 1.17 times their covalent radii and 0.7 Å of both atoms' shortest: Ta–Si 22.0 per nm² at 2.47–3.05 Å, S–Ni 2.4 per nm² at 2.54 Å, Ta–Ni 12.2 per nm² at 2.61–3.12 Å", "structure": {"cell_A": [[0.0, 5.375, 0.0], [-15.201, 0.0, 0.0], [0.0, 0.0, 38.4]], "symbols": "Ni Si Si Ni Si Si Ni Si Si Ni Si Si Ni Si Si Ni Si Si Ni Si Si Ni Si Si Ni Si Si Ni Si Si Ni Si Si Ni Si Si Ni Si Si Ni Si Si Ni Si Si Ni Si Si Ni Si Si Ni Si Si Ni Si Si Ni Si Si Ni Si Si Ni Si Si Ni Si Si Ni Si Si Ni Si Si Ni Si Si Ni Si Si Ni Si Si Ta Ta Ta Ta S S Ta Ta Ta Ta Ta Ta Ta Ta Ta Ta Ta Ta Ta Ta Ta Ta S S Ta Ta Ta Ta Ta Ta Ta Ta S S Ta Ta Ta Ta Ta Ta Ta Ta Ta Ta Ta Ta Ta Ta Ta Ta S S Ta Ta Ta Ta", "substrate_atoms": 84, "positions_from_the_learned_potential_A": [[-11.4, 0.0, 7.33], [-9.5, 1.43, 7.22], [-9.5, 3.95, 7.22], [-9.5, 2.69, 9.27], [-11.4, 4.03, 9.12], [-11.4, 1.35, 9.12], [-11.4, 0.0, 11.06], [-9.5, 1.33, 11.07], [-9.5, 4.05, 11.07], [-9.5, 2.69, 12.95], [-11.4, 4.03, 12.95], [-11.4, 1.34, 12.95], [-11.4, 5.36, 14.86], [-9.51, 1.31, 14.82], [-9.51, 4.02, 14.84], [-9.51, 2.62, 16.68], [-11.4, 4.06, 16.83], [-11.42, 1.31, 16.8], [-11.48, 0.08, 18.76], [-9.52, 1.39, 18.76], [-9.48, 3.81, 18.58], [-7.6, 0.0, 7.33], [-5.7, 1.43, 7.22], [-5.7, 3.95, 7.22], [-5.7, 2.69, 9.27], [-7.6, 4.03, 9.12], [-7.6, 1.35, 9.12], [-7.6, 0.0, 11.06], [-5.7, 1.33, 11.07], [-5.7, 4.05, 11.07], [-5.7, 2.69, 12.95], [-7.6, 4.03, 12.95], [-7.6, 1.34, 12.95], [-7.6, 5.35, 14.81], [-5.7, 1.33, 14.83], [-5.69, 4.03, 14.84], [-5.67, 2.67, 16.68], [-7.59, 3.98, 16.7], [-7.59, 1.28, 16.72], [-7.61, 5.28, 18.56], [-5.79, 1.28, 18.59], [-5.74, 3.82, 18.73], [-3.8, 0.0, 7.33], [-1.9, 1.43, 7.22], [-1.9, 3.95, 7.22], [-1.9, 2.69, 9.27], [-3.8, 4.03, 9.12], [-3.8, 1.35, 9.12], [-3.8, 0.0, 11.06], [-1.9, 1.33, 11.07], [-1.9, 4.05, 11.07], [-1.9, 2.69, 12.95], [-3.8, 4.03, 12.95], [-3.8, 1.34, 12.95], [-3.8, 0.02, 14.86], [-1.91, 1.36, 14.84], [-1.91, 4.06, 14.82], [-1.91, 2.75, 16.69], [-3.82, 4.06, 16.8], [-3.8, 1.31, 16.83], [-3.88, 5.29, 18.76], [-1.87, 1.55, 18.57], [-1.92, 3.96, 18.77], [-15.2, 0.0, 7.33], [-13.3, 1.43, 7.22], [-13.3, 3.95, 7.22], [-13.3, 2.69, 9.27], [-15.2, 4.03, 9.12], [-15.2, 1.35, 9.12], [-0.0, 0.0, 11.06], [-13.3, 1.33, 11.07], [-13.3, 4.05, 11.07], [-13.3, 2.69, 12.95], [-15.2, 4.03, 12.95], [0.0, 1.34, 12.95], [-15.2, 0.02, 14.81], [-13.28, 1.34, 14.83], [-13.31, 4.04, 14.83], [-13.27, 2.7, 16.68], [-15.18, 4.09, 16.72], [-15.2, 1.38, 16.71], [-0.01, 0.08, 18.56], [-13.34, 1.55, 18.73], [-13.38, 4.08, 18.59], [-4.47, 3.01, 31.18], [-12.08, 2.37, 31.17], [-10.74, 4.96, 31.06], [-3.13, 0.43, 31.06], [-8.14, 4.44, 30.92], [-0.53, 0.95, 30.92], [-13.62, 4.97, 30.38], [-6.02, 0.42, 30.39], [-1.83, 3.07, 30.19], [-9.43, 2.32, 30.19], [-6.61, 3.02, 29.28], [-14.21, 2.37, 29.27], [-11.6, 0.92, 28.84], [-4.0, 4.46, 28.85], [-3.97, 1.76, 28.75], [-11.57, 3.61, 28.74], [-8.97, 5.0, 28.55], [-1.37, 0.38, 28.54], [-13.88, 4.94, 27.48], [-6.29, 0.44, 27.49], [-1.85, 3.2, 27.21], [-9.45, 2.17, 27.2], [-7.38, 3.58, 27.04], [-14.99, 1.79, 27.03], [-4.95, 3.2, 26.6], [-12.55, 2.17, 26.59], [-11.11, 5.03, 26.3], [-3.54, 0.35, 26.31], [-0.96, 0.34, 25.37], [-8.53, 5.02, 25.36], [-7.15, 2.21, 25.04], [-14.75, 3.17, 25.04], [-4.7, 1.78, 24.64], [-12.3, 3.61, 24.65], [-10.21, 2.22, 24.44], [-2.61, 3.15, 24.44], [-13.47, 0.39, 24.19], [-5.87, 4.99, 24.18], [-3.11, 0.34, 23.2], [-10.71, 5.04, 23.2], [-8.1, 3.66, 22.83], [-0.5, 1.71, 22.84], [-0.46, 4.4, 22.79], [-8.06, 0.97, 22.78], [-5.46, 2.46, 22.44], [-13.06, 2.91, 22.45], [-10.29, 2.27, 21.43], [-2.69, 3.11, 21.44], [-13.63, 0.31, 21.06], [-6.04, 5.08, 21.05], [-3.94, 1.04, 20.99], [-11.55, 4.34, 21.0], [-1.55, 0.32, 20.67], [-9.16, 5.06, 20.67], [-7.47, 2.38, 20.33], [-15.06, 3.0, 20.33]], "relaxed_positions_A": [[-11.4, 0.0, 7.33], [-9.5, 1.43, 7.22], [-9.5, 3.95, 7.22], [-9.5, 2.69, 9.27], [-11.4, 4.03, 9.12], [-11.4, 1.35, 9.12], [-11.4, 0.0, 11.06], [-9.5, 1.33, 11.07], [-9.5, 4.05, 11.07], [-9.5, 2.69, 12.95], [-11.4, 4.03, 12.95], [-11.4, 1.34, 12.95], [-11.41, 5.35, 14.86], [-9.52, 1.32, 14.84], [-9.51, 4.01, 14.85], [-9.53, 2.63, 16.7], [-11.41, 4.08, 16.85], [-11.43, 1.3, 16.83], [-11.51, 0.08, 18.78], [-9.53, 1.42, 18.79], [-9.48, 3.84, 18.58], [-7.6, 0.0, 7.33], [-5.7, 1.43, 7.22], [-5.7, 3.95, 7.22], [-5.7, 2.69, 9.27], [-7.6, 4.03, 9.12], [-7.6, 1.35, 9.12], [-7.6, 0.0, 11.06], [-5.7, 1.33, 11.07], [-5.7, 4.05, 11.07], [-5.7, 2.69, 12.95], [-7.6, 4.03, 12.95], [-7.6, 1.34, 12.95], [-7.6, 5.35, 14.82], [-5.7, 1.34, 14.84], [-5.68, 4.02, 14.86], [-5.67, 2.67, 16.71], [-7.6, 3.99, 16.73], [-7.6, 1.29, 16.74], [-7.63, 5.31, 18.58], [-5.81, 1.29, 18.63], [-5.76, 3.8, 18.78], [-3.8, 0.0, 7.33], [-1.9, 1.43, 7.22], [-1.9, 3.95, 7.22], [-1.9, 2.69, 9.27], [-3.8, 4.03, 9.12], [-3.8, 1.35, 9.12], [-3.8, 0.0, 11.06], [-1.9, 1.33, 11.07], [-1.9, 4.05, 11.07], [-1.9, 2.69, 12.95], [-3.8, 4.03, 12.95], [-3.8, 1.34, 12.95], [-3.81, 0.02, 14.86], [-1.91, 1.37, 14.85], [-1.92, 4.05, 14.84], [-1.93, 2.75, 16.7], [-3.83, 4.08, 16.83], [-3.81, 1.3, 16.85], [-3.91, 5.29, 18.78], [-1.87, 1.53, 18.58], [-1.93, 3.95, 18.79], [-15.2, 0.0, 7.33], [-13.3, 1.43, 7.22], [-13.3, 3.95, 7.22], [-13.3, 2.69, 9.27], [-15.2, 4.03, 9.12], [-15.2, 1.35, 9.12], [-0.0, 0.0, 11.06], [-13.3, 1.33, 11.07], [-13.3, 4.05, 11.07], [-13.3, 2.69, 12.95], [-15.2, 4.03, 12.95], [0.0, 1.34, 12.95], [-15.2, 0.02, 14.82], [-13.28, 1.35, 14.86], [-13.3, 4.03, 14.84], [-13.27, 2.7, 16.71], [-15.2, 4.08, 16.74], [-15.2, 1.38, 16.73], [-0.03, 0.07, 18.58], [-13.36, 1.57, 18.78], [-13.41, 4.08, 18.63], [-4.43, 3.01, 31.25], [-12.04, 2.37, 31.24], [-10.7, 4.96, 31.13], [-3.09, 0.43, 31.13], [-8.1, 4.44, 30.99], [-0.49, 0.95, 30.98], [-13.58, 4.97, 30.45], [-5.98, 0.42, 30.46], [-1.79, 3.06, 30.26], [-9.39, 2.32, 30.26], [-6.56, 3.02, 29.35], [-14.17, 2.37, 29.34], [-11.56, 0.92, 28.91], [-3.96, 4.45, 28.92], [-3.93, 1.76, 28.82], [-11.52, 3.61, 28.81], [-8.93, 5.0, 28.62], [-1.33, 0.38, 28.61], [-13.84, 4.94, 27.55], [-6.24, 0.44, 27.56], [-1.81, 3.2, 27.28], [-9.4, 2.17, 27.27], [-7.34, 3.58, 27.11], [-14.94, 1.78, 27.1], [-4.91, 3.2, 26.67], [-12.5, 2.17, 26.66], [-11.06, 5.03, 26.37], [-3.5, 0.35, 26.38], [-0.92, 0.34, 25.44], [-8.49, 5.02, 25.43], [-7.11, 2.2, 25.11], [-14.71, 3.18, 25.11], [-4.66, 1.76, 24.71], [-12.26, 3.62, 24.71], [-10.17, 2.23, 24.51], [-2.57, 3.15, 24.51], [-13.44, 0.39, 24.26], [-5.84, 4.98, 24.26], [-3.1, 0.35, 23.22], [-10.69, 5.03, 23.22], [-8.08, 3.66, 22.87], [-0.48, 1.72, 22.88], [-0.46, 4.41, 22.83], [-8.05, 0.96, 22.83], [-5.47, 2.42, 22.51], [-13.07, 2.96, 22.51], [-10.3, 2.25, 21.55], [-2.7, 3.12, 21.55], [-13.65, 0.24, 21.05], [-6.05, 5.13, 21.04], [-3.94, 1.07, 21.04], [-11.54, 4.3, 21.05], [-1.56, 0.3, 20.69], [-9.16, 5.07, 20.69], [-7.47, 2.4, 20.36], [-15.07, 2.98, 20.37]], "largest_force_eV_per_A": 0.036}, "run_times": ["structure search with the learned potential PET-MAD and D3 (140 atoms): 317 s on 16 vCPUs (AMD EPYC).", "r²SCAN+rVV10 relaxation of a slab in our DFT code, 3 runs (56 to 140 atoms): 85 to 477 s each on 16 vCPUs (AMD EPYC, Intel Xeon).", "r²SCAN+rVV10 single point of a slab in our DFT code, 3 runs (56 to 140 atoms): 35 to 258 s each on 16 vCPUs (AMD EPYC, Intel Xeon)."]}